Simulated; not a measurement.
{"material": "amorphous In₁₁Sn₇S₈₂", "nominal_atomic_percent": {"In": 11.0, "S": 82.0, "Sn": 7.0}, "how_its_cells_were_made": "A learned potential (a NEP) cooled 6 melts of about 100 atoms (starting temperature 1200 K) at 0.7 K/ps, under 0.3 GPa, and another, PET-MAD, annealed them. VASP, in r²SCAN+rVV10 without spin, then relaxed each glass's atoms and volume at 0 K. The melts were cooled under a load, which was chosen to bring six trial glasses near their measured densities. So fast a quench leaves more disorder than a real glass has, and the composition may really crystallise or unmix.", "cell": "Number 3 of 6. One cell's values scatter about the glass's.", "atoms_in_the_cell": {"In": 12, "S": 84, "Sn": 7}, "structure": {"method": "A learned potential's quench, last relaxed in r²SCAN+rVV10 by our DFT code.", "cubic_cell_side_angstrom": 13.701, "positions_angstrom": {"In": [[3.72, 12.58, 6.34], [6.43, 8.46, 1.66], [4.36, 9.49, 8.19], [8.97, 7.1, 13.14], [3.72, 9.29, 4.68], [4.71, 12.61, 9.77], [8.74, 13.23, 11.78], [2.93, 9.49, 0.81], [4.91, 2.01, 12.08], [5.44, 12.24, 0.32], [4.73, 5.53, 10.03], [5.88, 5.12, 13.54]], "S": [[2.04, 0.53, 3.51], [0.44, 10.61, 5.8], [9.05, 3.49, 2.81], [4.35, 0.81, 0.73], [12.92, 12.17, 5.54], [1.28, 2.18, 6.02], [7.44, 0.43, 2.78], [7.07, 2.83, 13.22], [3.87, 7.92, 10.47], [3.94, 0.36, 4.22], [10.83, 3.46, 0.11], [2.12, 11.28, 4.77], [0.69, 3.54, 0.99], [12.06, 11.84, 3.6], [5.91, 6.24, 7.76], [9.49, 13.03, 0.42], [4.93, 10.56, 2.2], [2.82, 11.42, 8.63], [11.08, 13.56, 3.28], [5.39, 10.54, 6.07], [11.48, 1.1, 12.04], [1.32, 6.69, 9.08], [0.26, 6.73, 4.88], [11.13, 6.47, 6.38], [12.84, 5.44, 6.16], [9.29, 4.45, 4.59], [13.53, 5.36, 1.13], [11.69, 13.18, 8.48], [7.0, 13.54, 4.61], [10.29, 8.51, 1.27], [8.32, 12.39, 7.41], [3.19, 0.8, 10.72], [3.74, 10.93, 12.54], [4.46, 7.46, 0.4], [7.16, 6.13, 11.41], [9.19, 4.66, 8.84], [12.88, 1.96, 5.84], [6.0, 3.24, 9.7], [11.04, 7.52, 8.16], [10.6, 4.52, 1.8], [1.89, 8.58, 2.93], [12.64, 4.64, 9.51], [2.75, 8.13, 6.79], [4.1, 4.06, 2.11], [5.42, 3.91, 3.67], [10.68, 7.54, 2.94], [1.88, 12.85, 1.94], [10.39, 10.21, 12.13], [11.71, 9.44, 7.81], [4.96, 7.12, 4.07], [1.0, 8.22, 13.25], [1.69, 0.55, 7.23], [1.78, 5.42, 4.58], [4.39, 3.57, 5.4], [2.4, 0.21, 0.28], [0.51, 2.94, 12.64], [12.42, 1.26, 2.55], [8.57, 10.36, 6.91], [0.22, 5.8, 10.58], [10.2, 4.7, 12.24], [12.4, 2.74, 4.06], [9.06, 7.94, 4.37], [13.24, 10.88, 10.53], [7.91, 12.36, 1.54], [3.88, 4.38, 12.24], [9.68, 11.24, 10.53], [13.56, 2.76, 9.39], [10.6, 8.31, 11.44], [12.46, 11.0, 12.38], [7.35, 9.46, 13.14], [10.48, 10.15, 6.3], [13.47, 1.05, 12.57], [2.58, 5.05, 8.54], [6.27, 13.24, 11.8], [7.91, 5.9, 4.76], [1.48, 6.35, 0.11], [7.89, 9.31, 3.59], [6.27, 10.45, 9.62], [13.4, 12.69, 9.51], [8.82, 1.41, 10.17], [8.83, 13.49, 5.81], [10.41, 3.29, 7.87], [7.56, 6.18, 1.36], [5.36, 0.31, 7.78]], "Sn": [[5.44, 9.33, 11.63], [3.11, 6.45, 2.45], [3.53, 1.99, 8.45], [3.85, 5.96, 6.3], [11.33, 1.64, 9.6], [8.1, 3.73, 11.1], [7.09, 3.92, 7.36]]}}, "density": {"method": "The volume that VASP's r²SCAN+rVV10 gave after the learned potential's quench.", "known_error": "It was about 4% under the measured density in 32 chalcogenide glasses and films.", "g_per_cm3": 3.16}, "thermal_conductivity": {"method": "Calculated by the harmonic theory of Allen and Feldman, in r²SCAN+rVV10 without spin, by our plane-wave PAW DFT code. That relaxed the cell's atoms again at its volume, to 0.003 eV/Å, and found its force constants by perturbation theory, at 300 eV and Γ. They were interpolated to 4×4×4 wavevectors, with the long-ranged forces of the Born charges. A mode's diffusivity sums its couplings to the others by the heat flux, and we gave that sum's delta function a Gaussian's standard deviation of 0.62 meV, which is four spacings of the lower half of the modes. The modes have Bose–Einstein statistics, and the structure is frozen at every temperature. Anharmonicity, the long free paths of sound waves, any electrons' heat and a film's interfaces are left out.", "known_error": "It usually reads low, and it failed its check on changes. For about 35 chalcogenide glasses and films at room temperature, it gave a median of about 0.75 of the measured value, and 0.6 to 1.15 for eight in ten. Most bulk selenides read about 0.7, as did Ge₂Sb₂Te₅, the best-measured film, while one laboratory's films and two Te-rich glasses mostly read high. It followed the changes among bulk Ge–Ga–Se glasses, but among like tellurides it did worse than assuming none. Other temperatures are unchecked, and many such glasses soften or crystallise below 600 K.", "at_300_k_w_per_m_k": 0.214, "along_x_y_and_z_at_300_k_w_per_m_k": [0.182, 0.222, 0.238], "by_temperature_w_per_m_k": {"100 K": 0.173, "150 K": 0.195, "200 K": 0.205, "250 K": 0.211, "300 K": 0.214, "400 K": 0.217, "500 K": 0.219, "600 K": 0.22}}, "dielectric_response": {"method": "Perturbation theory in r²SCAN+rVV10 by our DFT code, on one shifted k-point, with the ions' part from the harmonic modes at Γ. One soft mode can dominate that part in a cell.", "known_error": "These weren't checked against measurements, and defect levels in a quenched cell's gap can inflate them. In 99 chalcogenide cells the electronic constant was a median 6% above that of a method in VASP, and the static one 9%.", "electronic_dielectric_constant": 6.42, "static_dielectric_constant": 11.8, "mean_born_charges_e": {"In": 3.18, "S": -0.73, "Sn": 3.32}}, "run_times": ["r²SCAN+rVV10 relaxation, perturbation theory with a field and Allen–Feldman sums in our DFT code (103 atoms): 600 s on 16 vCPUs (AMD EPYC)."]}